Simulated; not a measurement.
{"formula": "GeAs4Se7", "space_group": "P-3m1", "property": "point defect", "of": {"defect": "As vacancy", "site": ["As", "2d", "1/3", "2/3", 0.1562]}, "method": {"name": "HSE06 supercell at one k-point, with the atoms held where r²SCAN+rVV10 left them after a search in PBEsol, and corrected for its size", "program": "VASP 6.6.1, with our DFT code for the band gap and the permittivities, and pydefect 0.10.1 for the correction"}, "notes": ["At a charge of −1 or above, the vacancy's holes can bond the anions around it in many ways. So further starting structures brought those anions together, or moved one towards the empty site. The most promising new structures, if any, were also relaxed in r²SCAN+rVV10, and count where it finds them clearly lower. A still lower one isn't ruled out.", "Only the nearest neighbours are listed, so longer bonds may be left out."], "caution": "Some of these results are doubtful; see the notes after them.", "structure": {"cell": {"a": 3.799, "c": 21.958}, "sites": [["Ge", "1a", 0, 0, 0], ["As", "2d", "1/3", "2/3", 0.1562], ["As", "2d", "1/3", "2/3", 0.4207], ["Se", "1b", 0, 0, 0.5], ["Se", "2c", 0, 0, 0.2211], ["Se", "2d", "1/3", "2/3", 0.6451], ["Se", "2d", "1/3", "2/3", 0.9245]], "relaxed_in": "r²SCAN+rVV10", "starting_structure": "a calculated one from the Alexandria database"}, "values": {"host_band_gap_eV": 0.74}, "ground_state": {"method": "r²SCAN+rVV10", "program": "our DFT code", "energy_above_hull_meV_per_atom": 59, "magnetic_order": "none"}, "notes_on_the_results": {"notes": ["Charges from +1 to −3 were calculated, in a supercell of 84 atoms whose images lie 10.1 Å apart. There, at one mean-value k-point, away from Γ, VASP relaxed 24 defect structures with PBEsol, and then, with r²SCAN+rVV10, the best at each charge that the defect held. A relaxation stops, often at its first step in the second functional, once it is predicted to gain under 4 meV more in the first or 8 meV in the second, and that gain is counted. One that runs out of steps may have up to 50 meV left. The size correction (after Kumagai and Oba) uses a static permittivity taken as 20 to over 200 by axis. In our DFT code's perturbation theory with r²SCAN a polar vibration is imaginary, at 52i cm⁻¹, perhaps only for want of k-points, and that vibration is taken as real and very soft. That functional gives this crystal a direct gap of only 0.55 eV, so the permittivity is a rough one, from a coarse k-mesh that avoids the points of high symmetry. Of two sites it is on the one that is lowest at a charge of −3, by 0.58 eV in PBEsol. Its other charges were started only there, and on another site its levels may differ.", "VASP then ran HSE06 on four of the defect's structures and on the perfect cell, with the atoms held. Those are the states that were stable in r²SCAN or might become so, and the hybrid hasn't tested any other charge. The valence-band top is the perfect cell's highest level, moved by r²SCAN's step from its k-point to the true top, and the gap of 0.7 eV is HSE06's by our DFT code.", "A carrier is widely spread in the hybrid. In so small a cell its exchange with itself and the size correction then make its level too deep, so that isn't settled. In our tests such acceptors came out 0.15 to 0.35 eV deeper than measured.", "As the Fermi level rises through the gap, the defect's charge seems to go from +1 to −1, then −3. (+1/−1) isn't settled, and came out 0.11 eV above the valence-band top and 0.63 eV below the conduction-band bottom. It takes more than one electron at once (negative U), and there the charge 0 lies 0.11 eV higher by a hydrogen-like estimate. (−1/−3) isn't settled, and came out 0.16 eV above the valence-band top and 0.58 eV below the conduction-band bottom. It takes more than one electron at once (negative U), and there the charge −2 lies 0.15 eV higher by a hydrogen-like estimate.", "Counting from the valence-band top, the study from r²SCAN+rVV10's energies, in the same gap, has (0/−1) shallow, under 0.01 eV from the valence-band top by a hydrogen-like model; (−1/−2) shallow, under 0.01 eV from the valence-band top by a hydrogen-like model; (−2/−3) shallow, under 0.01 eV from the valence-band top by a hydrogen-like model.", "At a charge of −3, its 6 nearest Se (at first 2.62 to 2.82 Å away) move about 0.05 Å outwards. At a charge of −1, its 6 nearest Se (at first 2.62 to 2.82 Å away) move by up to 0.2 Å outwards. At a charge of +1, one Se atom nearby moves 2.2 Å, into the empty site, and then has 2 Se at 2.36 Å.", "At a charge of −1 a carrier has a wide orbital, which in so small a cell gains up to 0.07 eV too much by exchange with itself, so it may be bound that much less.", "The remaining notes are on the crystal's structure and ground state.", "At its size, the gap in r²SCAN+rVV10 is typically 20 to 40% too narrow, by our tests, and can be under half the real one."], "on_the_method": {"known_error": "This sort of defect wasn't checked systematically, but donors' levels deeper than 0.1 eV were 0.3 eV from measured ones on average, and anion vacancies' 0.5 eV."}}, "run_times": {"this_property": ["Our DFT code, r²SCAN single point, 2 runs (12 atoms): 8 s (36 k-points) and 18 s (200 k-points) on 4 vCPUs (Intel Xeon).", "Our DFT code, r²SCAN single point with band energies, 2 runs (12 atoms, 144 k-points): 16 s (bands at 60 k-points) and 30 s (bands at 15 k-points) on 4 vCPUs.", "Our DFT code, HSE06 single point with band energies (12 atoms, 98 k-points, bands at 5 k-points): 3.0 min on 16 vCPUs (Intel Xeon).", "Our DFT code, r²SCAN single point with band energies (12 atoms, 144 k-points, bands at 4 k-points): 7 s on 4 vCPUs (AMD EPYC).", "Our DFT code, r²SCAN DFPT permittivity and Born charges with their ground state (12 atoms, 36 k-points): 2.6 min on 16 vCPUs (Intel Xeon).", "Our DFT code, r²SCAN DFPT Γ-point phonons with their ground state (12 atoms, 36 k-points): 13 min on 16 vCPUs (Intel Xeon).", "pydefect, finite-size charge corrections, 32 runs: 3 to 6 s each on 4 vCPUs (AMD EPYC), summing to 2.3 min.", "Its runs, timed or not, include those on the perfect crystal, and the semilocal search for the defect's structures."]}}